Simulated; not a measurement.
{"formula": "TlAgPb2Cl6", "space_group": "R3", "property": "effective masses", "method": {"name": "r²SCAN+rVV10 without spin–orbit coupling or phonons, as the bare bands' conductivity masses, averaged over each edge's carriers at 300 K", "program": "The DFT code and BoltzTraP2 26.3.1"}, "notes": ["A carrier's mass is the harmonic mean over directions.", "The distance to the next band is the least at one k-point, among the states within 0.1 eV of the edge.", "Spin–orbit coupling on its heavy atoms can change the masses markedly.", "Coordinates of k are in the reciprocal axes of the conventional cell.", "The remaining notes are on the crystal's structure and ground state.", "r²SCAN+rVV10 puts Cu's and Ag's filled d levels too high, so such a compound's gap is typically 1 to 2 eV too narrow, and can close.", "With spin–orbit coupling a gap in r²SCAN+rVV10 is usually too narrow, so it needn't be nearer the real one than the gap without."], "caution": "Some of these results are doubtful; see the notes after them.", "structure": {"cell": {"a": 7.45, "c": 18.708}, "sites": [["Tl", "3a", 0, 0, 0], ["Ag", "3a", 0, 0, 0.4829], ["Pb", "3a", 0, 0, 0.2714], ["Pb", "3a", 0, 0, 0.7833], ["Cl", "9b", 0.0361, 0.3459, 0.5433], ["Cl", "9b", 0.0353, 0.6191, 0.0418]], "relaxed_in": "r²SCAN+rVV10", "starting_structure": "a calculated one from the Alexandria database"}, "values": {"electron_mass_mₑ": 1.4, "electron_masses_by_direction_mₑ": {"in the ab plane": 1.4, "along c": 1.5}, "electron_density_of_states_mass_mₑ": 5.1, "effective_density_of_conduction_states_at_300_K_per_cm3": 2.9e+20, "conduction_bottom_at": "near k = (0.3, −0.18, 0.64)", "distance_to_the_next_conduction_band_eV": 0.18, "hole_mass_mₑ": 8.9, "hole_masses_by_direction_mₑ": {"in the ab plane": 9.6, "along c": 7.7}, "hole_density_of_states_mass_mₑ": 14, "effective_density_of_valence_states_at_300_K_per_cm3": 1.3e+21, "valence_top_at": "Γ", "distance_to_the_next_valence_band_eV": 0.02}, "ground_state": {"method": "r²SCAN+rVV10", "program": "dft", "energy_above_hull_meV_per_atom": 81, "magnetic_order": "none"}, "notes_on_the_results": {"on_the_method": {"known_error": "We have no test on bands as narrow as its holes', whose masses depend strongly on the functional, and whose real carriers often hop as small polarons."}}, "run_times": {"this_property": ["r²SCAN+rVV10 single point with band energies, 2 runs (10 atoms, 3×3×3 k-mesh): 8 s (bands at 1 k-point) and 22 s (bands at 40 k-points) on 4 vCPUs (Intel Xeon).", "r²SCAN+rVV10 single point with band energies, 4 runs (10 atoms, 3×3×3 k-mesh): from 10 s (bands at 262 k-points) to 28 s (bands at 320 k-points) on 16 vCPUs, summing to 75 s.", "BoltzTraP2, band interpolation and Boltzmann transport (10 atoms, 7 bands, 543 irreducible k-points): 9 s on 4 vCPUs (AMD EPYC).", "Together these used 23 vCPU-minutes."]}}